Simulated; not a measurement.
{"formula": "Zr3PtC", "space_group": "Cmcm", "property": "electric field gradients and quadrupole couplings", "method": {"name": "r²SCAN", "program": "dft", "known_error": "These runs use's own PAW data, which differ from the ground state's."}, "notes": ["The gradients are for atoms at rest. Vzz is the tensor's principal value of largest size. A coupling is the size of eQVzz/h, for the isotope's tabulated quadrupole moment Q (Stone, IAEA, INDC(NDS)-0833, 2021). A site's number counts its element's sites in the structure's order.", "Spin–orbit coupling is left out, which can move the gradients at and beside Pt. In our tests it moved some heavy elements' by next to nothing, and Bi's in Bi₂Se₃ by over half.", "We haven't compared a gradient at Pt with measurement, so the known error doesn't cover it."], "caution": "Some of these results are doubtful; see the notes after them.", "values": {"sites": {"Zr1": {"Vzz_1e21_V_per_m2": -10.8, "asymmetry": 0.71, "isotope": "91Zr", "quadrupole_coupling_size_MHz": 46.0, "highest_NQR_line_MHz": 12.8}, "Zr2": {"Vzz_1e21_V_per_m2": 8.48, "asymmetry": 0.24, "isotope": "91Zr", "quadrupole_coupling_size_MHz": 36.1, "highest_NQR_line_MHz": 10.7}, "Pt": {"Vzz_1e21_V_per_m2": 32.0, "asymmetry": 0.61, "Vzz_axis": "along a"}, "C": {"Vzz_1e21_V_per_m2": 0.39, "asymmetry": 0.73}}}, "structure": {"cell": {"a": 3.37, "b": 11.694, "c": 8.983}, "sites": [["Zr", "4c", 0, 0.0588, 0.25], ["Zr", "8f", 0, 0.3721, 0.0594], ["Pt", "4c", 0, 0.7481, 0.25], ["C", "4a", 0, 0, 0]], "relaxed_in": "r²SCAN", "starting_structure": "a calculated one from the Alexandria database"}, "ground_state": {"method": "r²SCAN", "program": "dft", "energy_above_hull_meV_per_atom": 0, "magnetic_order": "none"}, "notes_on_the_results": {"notes": ["By Löwdin's projections in the DFT code, Pt's d orbitals hold 8.88 electrons, and dxy + dx²−y² − (dxz + dyz)/2 − dz² is −0.05, with z along the axis of Vzz. These counts move charge from anions to cations, so they compare only between sites with like neighbours, and to about 0.03 electron. A positive imbalance makes Vzz more positive, but uneven p orbitals, which aren't counted, often outweigh it.", "The gradient at Pt is what is left of large parts that cancel.", "At Zr1, Zr2 and C, a coarser mesh of k-points may change the gradient by up to a quarter, or by 0.04 × 10²¹ V/m² where it is small."]}, "run_times": {"this_property": ["r²SCAN single point with electric field gradients (10 atoms, 2,304 k-points): 64 s on 4 vCPUs (Intel Xeon).", "r²SCAN single point with electric field gradients on a coarser k-mesh as a check (10 atoms, 1,176 k-points): 2.5 min on 4 vCPUs (Intel Xeon).", "r²SCAN single point (10 atoms, 576 k-points): 37 s on 4 vCPUs (AMD EPYC).", "Together these used 17 vCPU-minutes."]}}